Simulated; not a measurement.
{"formula": "Gd2GeO5", "space_group": "P2_1/c", "property": "orbital make-up of the electronic states", "method": {"name": "r²SCAN, with Löwdin's projections of the states", "program": "our DFT code", "known_error": "In our tests on 61 crystals, our DFT code and VASP agreed within 0.05 eV on a centre and 1 point on a share nine times in ten, but another choice of orbitals often changes a share by 10 to 60% of itself, and typically moves a centre by 0.1 eV, or by 0.3 for an early metal's d and 0.7 for a metal's p."}, "notes": ["Our DFT code projects the states on free atoms' orbitals, made orthogonal by Löwdin's method, and our own script averages over energy, so counts and shares are approximate.", "A shell's centre is the mean energy of the middle 80% of its filled states, over all its element's atoms, and its marks are the means around their 10% and 90% points. Its count includes its share of the bonds, so a formally empty shell has one too.", "What a shell has below the lowest energy that is counted, as in the 2s bands of N, O and F, is left out, so its count can be short.", "r²SCAN puts Gd's filled 4f states about 3 eV too high, and its empty ones too low.", "Energies are from the valence-band top, and states are counted down to −12 eV, or −17 for Ge 4s. A shell may have gaps between its marks, so its centre is a mean and needn't be a level. Weight in a distant band can pull a mark far out, and the centre too.", "The shares of the highest filled and the lowest empty state are means over any states that are degenerate with them. Those within 0.3 eV can differ, since a flatter band nearby can outweigh that state.", "The rest of the states lies in shells that aren't named, such as most elements' outer s, or in no orbital, as between the atoms. At the lowest empty state it is so large that the named shells are a poor description. Most metals' empty p shells aren't projected on, so their neighbours' counts and shares take in part of that weight.", "The d shell of Gd is wide enough to take in part of the neighbours' states, so its weight in the filled states can be too high.", "These states are calculated without spin–orbit coupling, which would split Gd 4f.", "The remaining notes are on the crystal's structure and ground state.", "The gap in r²SCAN is typically 20 to 30% too narrow, by our tests.", "r²SCAN can choose the wrong magnetic order, or give one to a crystal that really has none."], "caution": "The crystal's structure or ground state is in some doubt; see the notes after the results.", "values": {"filled_shells": {"Gd 5d": {"electrons_per_atom": 1.1, "centre_eV": -2.4, "lower_mark_eV": -4.4, "upper_mark_eV": -0.9}, "Gd 4f": {"electrons_per_atom": 7.1, "centre_eV": -2.19, "lower_mark_eV": -2.5, "upper_mark_eV": -1.5}, "Ge 4s": {"electrons_per_atom": 0.5, "centre_eV": -6.56, "lower_mark_eV": -7.4, "upper_mark_eV": -5.4}, "Ge 4p": {"electrons_per_atom": 1.0, "centre_eV": -3.74, "lower_mark_eV": -4.3, "upper_mark_eV": -1.9}, "O 2p": {"electrons_per_atom": 4.9, "centre_eV": -1.94, "lower_mark_eV": -4.4, "upper_mark_eV": -0.4}}, "shares_within_0.3_eV_of_the_valence_band_top_percent": {"O 2p": 90, "Gd 4f": 5, "Gd 5d": 2, "the rest": 2}, "shares_within_0.3_eV_of_the_conduction_band_bottom_percent": {"Gd 4f": 82, "Gd 5d": 10, "O 2p": 2, "Ge 4s": 1, "the rest": 5}, "shares_of_the_highest_filled_state_percent": {"O 2p": 95, "Gd 4f": 2, "the rest": 2}, "shares_of_the_lowest_empty_state_percent": {"Gd 4f": 12, "Ge 4s": 11, "O 2p": 8, "Gd 5d": 5, "Ge 4p": 1, "the rest": 63}}, "structure": {"cell": {"a": 9.333, "b": 7.087, "c": 6.841, "beta": 104.98}, "sites": [["Gd", "4e", 0.0256, 0.127, 0.2313], ["Gd", "4e", 0.3671, 0.1356, 0.0446], ["Ge", "4e", 0.3018, 0.5911, 0.0232], ["O", "4e", 0.1099, 0.635, 0.9928], ["O", "4e", 0.1105, 0.1171, 0.9332], ["O", "4e", 0.2848, 0.0816, 0.3275], ["O", "4e", 0.3908, 0.7034, 0.494], ["O", "4e", 0.39, 0.0599, 0.7194]], "relaxed_in": "r²SCAN", "starting_structure": "a calculated one from the Materials Project"}, "ground_state": {"method": "r²SCAN", "program": "our DFT code", "energy_above_hull_meV_per_atom": 0, "magnetic_order": "antiferromagnetic", "kind_of_order_is_decided_in_this_method": false}, "notes_on_the_results": {"notes": ["The remaining notes are on the crystal's structure and ground state.", "The magnetic order is undecided, since the lowest states are too close to rank with confidence."]}, "run_times": {"this_property": ["Our DFT code, r²SCAN single point with density of states (32 atoms, 48 k-points, 432-point k-mesh for the density of states, spin-polarised): 9.5 min on 16 vCPUs (Intel Xeon)."]}}